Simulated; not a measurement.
{"formula": "Mn3SnN", "space_group": "Pm-3m", "property": "magnetocrystalline anisotropy and orbital moments", "method": {"name": "r²SCAN with spin–orbit coupling, in the projected form, by second variation, summed by tetrahedra, without the spins' canting", "program": "dft", "known_error": "On 20 ferromagnetic metals in our tests, given their measured structures and orders, it had the measured easy direction for 16 and the anisotropy constant within a factor of two for 10, but another order can reverse its sign. r²SCAN has no unique form for spins that can tilt. On 60 random magnets with small cells, in the DFT code but with smearing, older PAW data and coarser k-meshes, the spin–orbit part in its multicollinear form, which we trust less, differed from the projected form's by a median of 21%, and had the other sign for 6."}, "notes": ["In the calculated order, spins are opposed in half of the Mn–Mn pairs at 2.89 Å and in all at 4.09 Å. The real crystal's pattern can be another.", "The anisotropy is for 0 K, and includes the dipolar energy. We haven't tested the orbital moments against measurements.", "The remaining notes are on the crystal's structure and ground state.", "A non-collinear magnetic order, of which none was calculated, may be lower.", "r²SCAN can give a metal moments that are too large, or that the real one lacks, and can choose the wrong order.", "r²SCAN's large moments on Mn made several metals' volumes over 5% too large in our tests."], "caution": "Some of these results are doubtful; see the notes after them.", "structure": {"cell": {"a": 4.087}, "sites": [["Mn", "3c", 0, 0.5, 0.5], ["Sn", "1a", 0, 0, 0], ["N", "1b", 0.5, 0.5, 0.5]], "relaxed_in": "r²SCAN", "starting_structure": "a measured one from the Crystallography Open Database"}, "values": {"anisotropy_constant_MJ_per_m3": -0.99, "anisotropy_energy_meV_per_magnetic_atom": -0.14, "easy_plane_at_right_angles_to": "[111]", "direction_is_clear_of_the_k_point_error": true, "orbital_moments_μB": {"spins along [111]": {"Mn": 0.019}, "spins along [1 −1 0]": {"Mn": 0.013}}}, "ground_state": {"method": "r²SCAN", "program": "dft", "energy_above_hull_meV_per_atom": 0, "magnetic_order": "antiferromagnetic", "kind_of_order_is_decided_in_this_method": false}, "notes_on_the_results": {"notes": ["Spin–orbit coupling is added to the collinear state by second variation. In r²SCAN the spin moments within atomic spheres are Mn ±3.17 μB.", "The spins lie in the plane at right angles to [111]. Along [111] they cost 0.141 meV per magnetic atom more, so K = −0.99 MJ/m³, to within about 0.02 from the k-points and how they are summed. The order has less symmetry than the crystal, and these directions are for one of its domains.", "In meV per magnetic atom, the energy along [1 −1 0] less that along [111] is made of +0.007 from spin–orbit coupling in second variation with smearing, −0.005 from removing the smearing and −0.142 from the dipolar fields between the atoms (without a sample's shape). Half the change in each element's spin–orbit energy is Mn +0.117, Sn −0.106, N +0.001. That splits what two elements cause together equally between them, and would add up to the first part if second order were exact. The shares leave out what removing the smearing adds, so they are at best a rough guide to which element causes the anisotropy.", "Orbital moments are means over a site's atoms, projected on orthogonalised (Löwdin) atomic orbitals, in second variation, and positive where parallel to the atom's spin.", "The elements' parts nearly cancel, so second variation may be far off a self-consistent result.", "The dipolar part is summed over the spin density of the run without spin–orbit coupling. It leaves out each atom's field on itself, taking an atom to be all the points that lie nearest to it. With touching spheres as the atoms, it would be −0.135 meV per magnetic atom, in place of −0.142.", "In its projected form, r²SCAN sees the spin density only along the direction that is being tested, so a tilt of the spins away from that direction has no exchange field. Symmetry lets the spins cant when they lie along some of these directions. The projected form leaves out the energy of that canting, which can exceed the whole anisotropy, and reverse its sign.", "By the DFT code's own check, second variation's spin–orbit part may be off even in sign, through terms of higher order in the coupling or too coarse a k-mesh.", "The finest k-mesh has 2,744 points. The directions' energies are summed on it by tetrahedra, which have no smearing but converge more slowly with the k-mesh. The density, the spin and orbital moments and the elements' shares have a Gaussian smearing of 0.1 eV. The PAW data and the cutoff, of 561 eV, are the defaults of the DFT code.", "The remaining notes are on the crystal's structure and ground state.", "The magnetic order is undecided, since the lowest states are too close to rank with confidence.", "In its magnetic order, a distortion strains the crystal by up to 2.7%, which is averaged out in the structure that is given."]}, "run_times": {"this_property": ["r²SCAN single point (10 atoms, 7×7×7 k-mesh, spin-polarised): 23 s on 4 vCPUs (Intel Xeon).", "NumPy and SciPy, dipolar sum over the spin density: 6 s on 4 vCPUs (Intel Xeon).", "r²SCAN single point with force-theorem magnetic anisotropy, continued from the converged state (10 atoms, 7×7×7 k-mesh, 14×14×14 k-mesh for the non-self-consistent bands, spin-polarised): 6.3 min on 4 vCPUs (Intel Xeon).", "Together these used 27 vCPU-minutes."]}}